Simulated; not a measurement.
{"formula": "BaCo3(CO3)4", "space_group": "R3", "property": "electric field gradients and quadrupole couplings", "method": {"name": "r²SCAN+U (U = 2.3 eV on Co)", "program": "dft", "known_error": "In our tests on 74 crystals, none a known magnet or with a U, 83 quadrupole couplings lay typically 10% from the measured ones, but small ones can be far off, and in four salts with nearly degenerate d orbitals Fe's Mössbauer splittings were mostly 1.6 to 3 times too large."}, "notes": ["The gradients are for atoms at rest. Vzz is the tensor's principal value of largest size. A coupling is the size of eQVzz/h, for the isotope's tabulated quadrupole moment Q (Stone, IAEA, INDC(NDS)-0833, 2021). A site's number counts its element's sites in the structure's order.", "The gradients are those of the magnetic state, whose order, uneven filling of the orbitals or slight distortion can give a site a gradient or an asymmetry that the structure's symmetry forbids. Where it makes a site's atoms differ, the largest is given. An NQR line leaves out the hyperfine field of that order, which would split it.", "The remaining notes are on the crystal's structure and ground state.", "In our tests on oxides, the gap in r²SCAN with a U missed measured ones by 0.5 eV on average, and was about as often too wide as too narrow.", "r²SCAN+U can choose the wrong magnetic order, or give one to a crystal that really has none.", "With a U, an order of the d orbitals can distort a crystal far more than it really does."], "caution": "Some of these results are doubtful; see the notes after them.", "structure": {"cell": {"a": 9.68, "c": 8.149}, "sites": [["Ba", "3a", 0, 0, 0], ["Co", "9b", 0.0035, 0.5499, 0.0157], ["C", "3a", 0, 0, 0.5201], ["C", "9b", 0.1193, 0.3385, 0.8503], ["O", "9b", 0.0005, 0.8667, 0.5204], ["O", "9b", 0.0043, 0.5874, 0.5195], ["O", "9b", 0.0094, 0.2044, 0.2144], ["O", "9b", 0.1206, 0.4421, 0.4848]], "relaxed_in": "r²SCAN+U (U = 2.3 eV on Co)", "starting_structure": "a calculated one from the Alexandria database"}, "values": {"sites": {"Ba": {"Vzz_1e21_V_per_m2": -9.86, "asymmetry": 0.0, "isotope": "137Ba", "quadrupole_coupling_size_MHz": 56.3, "highest_NQR_line_MHz": 28.1}, "Co": {"Vzz_1e21_V_per_m2": 9.36, "asymmetry": 0.23, "isotope": "59Co", "quadrupole_coupling_size_MHz": 95.0, "highest_NQR_line_MHz": 20.3}, "C1": {"Vzz_1e21_V_per_m2": 2.88, "asymmetry": 0.0}, "C2": {"Vzz_1e21_V_per_m2": 2.71, "asymmetry": 0.17}, "O1": {"Vzz_1e21_V_per_m2": -13.5, "asymmetry": 0.94, "isotope": "17O", "quadrupole_coupling_size_MHz": 8.35, "highest_NQR_line_MHz": 2.23}, "O2": {"Vzz_1e21_V_per_m2": 12.6, "asymmetry": 0.74, "isotope": "17O", "quadrupole_coupling_size_MHz": 7.79, "highest_NQR_line_MHz": 2.15}, "O3": {"Vzz_1e21_V_per_m2": 12.7, "asymmetry": 0.97, "isotope": "17O", "quadrupole_coupling_size_MHz": 7.83, "highest_NQR_line_MHz": 2.08}, "O4": {"Vzz_1e21_V_per_m2": -13.1, "asymmetry": 0.99, "isotope": "17O", "quadrupole_coupling_size_MHz": 8.08, "highest_NQR_line_MHz": 2.14}}}, "ground_state": {"method": "r²SCAN+U", "program": "dft", "energy_above_hull_meV_per_atom": 58, "magnetic_order": "antiferromagnetic"}, "notes_on_the_results": {"notes": ["By Löwdin's projections, Co's d orbitals hold 7.19 electrons, and dxy + dx²−y² − (dxz + dyz)/2 − dz² is +0.34, with z along the axis of Vzz. These counts move charge from anions to cations, so they compare only between sites with like neighbours, and to about 0.03 electron. A positive imbalance makes Vzz more positive, but uneven p orbitals, which aren't counted, often outweigh it.", "Where the asymmetry is near 1, Vzz's sign and axis say little.", "The remaining notes are on the crystal's structure and ground state.", "The crystal's relaxation began in space group R32 with 20 atoms in the primitive cell, and didn't keep that symmetry.", "The electrons with a U may settle in several states, and this is the lowest that a search found in this cell."]}, "run_times": {"this_property": ["r²SCAN+U single point with electric field gradients (40 atoms, 88 k-points, spin-polarised): 93 s on 16 vCPUs (AMD EPYC).", "r²SCAN+U single point (40 atoms, 88 k-points, spin-polarised): 3.0 min on 16 vCPUs (AMD EPYC).", "Together these used 72 vCPU-minutes."]}}